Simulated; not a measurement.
{"formula": "NiNb3S6", "space_group": "P6_322", "property": "vacancy", "of": {"defect": "Ni vacancy", "charge": 0}, "method": {"name": "r²SCAN supercell, relaxed in a fixed cell", "program": "dft", "known_error": "In 25 pure metals the vacancy's energy was 0.3 eV from the measured one on average and up to 1.1 eV off; no alloy or metallic compound was checked, and of magnetic compounds only two oxides, whose O vacancies were 0.3 and 0.9 eV too high."}, "notes": ["It is in an antiferromagnetic supercell of 80 atoms that repeats every 11.6 Å.", "In the compound the chemical potential of Ni is at most its element's, and wherever it is lower, the vacancy costs less by as much.", "The remaining notes are on the crystal's structure and ground state.", "Without a U, r²SCAN can turn an insulating sulfide or selenide with moments into a metal, as r²SCAN did GaV₄S₈ in our tests, though most such metals had no gap in HSE06 either.", "r²SCAN can give a metal moments that are too large, or that the real one lacks, and can choose the wrong order."], "structure": {"cell": {"a": 5.801, "c": 11.974}, "sites": [["Ni", "2c", "1/3", "2/3", 0.25], ["Nb", "2a", 0, 0, 0], ["Nb", "4f", "1/3", "2/3", 0.5032], ["S", "12i", -0.0022, 0.3321, 0.6301]], "relaxed_in": "r²SCAN", "starting_structure": "a measured one from the Crystallography Open Database"}, "values": {"formation_energy_with_its_atom_put_in_its_element_eV": 0.96, "the_same_with_no_atom_moved_eV": 1.03, "element_as": "ferromagnetic fcc Ni (space group Fm-3m)", "change_of_net_moment_muB": 1.7}, "ground_state": {"method": "r²SCAN", "program": "dft", "energy_above_hull_meV_per_atom": 0, "magnetic_order": "antiferromagnetic"}, "notes_on_the_results": {"notes": ["Relaxing moves the nearest atoms: 6 S by 0.01 Å outwards.", "A learned potential (PET-OMat) gave DFT its first guess, and found no other low minimum by pushing the atoms around this vacancy."]}, "run_times": {"this_property": ["The learned potential PET-OMat, relaxations of a supercell with a vacancy (79 atoms, 1 defect position): 34 s on 16 vCPUs (AMD EPYC).", "r²SCAN relaxation in a fixed cell, 2 runs (3×3×3 k-mesh, spin-polarised): 2.9 min (79 atoms, 5 steps) and 4.3 min (80 atoms, 4 steps) on 16 vCPUs.", "r²SCAN single point, 4 runs (spin-polarised): from 64 s (40 atoms, 54 k-points) to 9.7 min (79 atoms, 5×5×5 k-mesh) on 16 vCPUs (AMD EPYC), summing to 19 min.", "Together these used 7.0 vCPU-hours.", "Its runs, timed or not, include those on the perfect crystal, but not any shared ones behind its element's energy."]}}